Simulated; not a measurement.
{"formula": "K2LaUS4", "space_group": "P2/m", "property": "band gap", "method": {"name": "HSE06, without phonons or spin–orbit coupling", "program": "dft", "known_error": "We have no test on such magnets, and in our tests on four magnetic dioxides of actinides HSE06 missed the measured gap by 0.3 eV on average."}, "notes": ["HSE06 with spin–orbit coupling isn't set up here for magnets.", "Spin–orbit coupling, which is left out, splits a partly filled f shell, and may change this gap markedly.", "Coordinates of k are in the reciprocal axes of the conventional cell.", "The remaining notes are on the crystal's structure and ground state.", "A partly filled 5f shell has several states in r²SCAN, and a calculation can end in one that is up to 0.1 eV per atom above the lowest, with another gap and another ranking of the magnetic orders.", "The ground state's moments on uranium are the spins alone, without the orbital moments that spin–orbit coupling brings. The real moments on uranium, and their order, may be quite different, or they may vanish.", "r²SCAN puts the filled 5f levels of uranium too high and the empty ones too low, so the real gap may be much wider than r²SCAN's.", "r²SCAN+rVV10 can choose the wrong magnetic order, or give one to a crystal that really has none."], "caution": "The crystal's structure or ground state is in some doubt; see the notes after the results.", "structure": {"cell": {"a": 7.292, "b": 4.208, "c": 7.665, "beta": 108.54}, "sites": [["K", "1a", 0, 0, 0], ["K", "1e", 0.5, 0.5, 0], ["La", "1f", 0, 0.5, 0.5], ["U", "1g", 0.5, 0, 0.5], ["S", "2m", 0.2435, 0, 0.7122], ["S", "2n", 0.2704, 0.5, 0.2913]], "relaxed_in": "r²SCAN+rVV10", "starting_structure": "a calculated one from the Alexandria database"}, "values": {"band_gap_eV": 0.87, "gap_type": "direct", "valence_top_at": "zone-boundary point k = (0.5, 0.5, −0.5)", "conduction_bottom_at": "zone-boundary point k = (0.5, 0.5, −0.5)", "least_direct_gap_eV": 0.87, "band_gap_with_spin_orbit_eV": null}, "ground_state": {"method": "r²SCAN+rVV10", "program": "dft", "energy_above_hull_meV_per_atom": 5, "band_gap_eV": 0.05, "band_gap_with_spin_orbit_eV": 0.0, "magnetic_order": "ferromagnetic", "kind_of_order_is_decided_in_this_method": false}, "notes_on_the_results": {"notes": ["Both edges belong to the majority spin.", "The remaining notes are on the crystal's structure and ground state.", "The magnetic order is undecided, since the lowest states are too close to rank with confidence."]}, "run_times": {"this_property": ["HSE06 single point with band energies, 3 runs (8 atoms, 45 k-points, spin-polarised): from 6.8 min (bands at 8 k-points) to 8.1 min (bands at 7 k-points) on 16 vCPUs (Intel Xeon), summing to 22 min.", "PBEsol+U single point, 2 runs (8 atoms, 12 k-points, spin-polarised): 8 to 94 s each on 4 vCPUs (Intel Xeon).", "PBEsol+U search for the lowest filling of the orbitals (8 atoms, 12 k-points, spin-polarised, light settings): 42 s on 4 vCPUs (Intel Xeon).", "Together these used 6.2 vCPU-hours."]}}